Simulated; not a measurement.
{"formula": "HoAl3(BO3)4", "space_group": "R32", "property": "relaxed structure and formation energy", "method": {"name": "r²SCAN", "program": "our DFT code", "known_error": "On compounds of trivalent lanthanides with 4f in the core in our tests, it missed measured volumes by 1.5% and five formation enthalpies by 0.1 eV per atom on average. Its competing phases and elements may have used one too. Put on one zero, their energies agreed within 0.13 meV per atom in nine of ten, but about one magnetic run in fifty ended in another state."}, "notes": ["A learned potential took the relaxation's first steps, and DFT finished it. No distortion of lower symmetry was looked for, except any that an order of spins or orbitals brings, so the crystal may be unstable against one.", "The hull is built from a list of measured and predicted phases of these elements, in the same method. Most of those were relaxed by a learned potential and then loosely by DFT, which in a few left the potential's cell as it was.", "A label such as B1 counts that element's sites, in the structure's order.", "Ho is calculated as trivalent, with its 4f electrons held in the core, so their moment and levels are left out. Its PAW file is pslibrary's, regenerated with an added f projector that was set by agreement with VASP.", "The gap in r²SCAN is usually too narrow, but the 4f levels that are left out, above all Pr's and Tb's, can really lie inside a wide gap, and make the real one narrower still."], "structure": {"cell": {"a": 9.276, "c": 7.208}, "sites": [["Ho", "3a", 0, 0, 0], ["Al", "9d", 0.5556, 0, 0], ["B", "3b", 0, 0, 0.5], ["B", "9e", 0.4433, 0, 0.5], ["O", "9e", 0.5916, 0, 0.5], ["O", "9e", 0.8512, 0, 0.5], ["O", "18f", 0.033, 0.2164, 0.1872]], "relaxed_in": "r²SCAN", "before_relaxation": {"source": "a measured one from the Crystallography Open Database", "space_group": "R32", "cell": {"a": 9.283, "c": 7.234}, "sites": [["Ho", "3a", 0, 0, 0], ["Al", "9d", 0.5552, 0, 0], ["B", "3b", 0, 0, 0.5], ["B", "9e", 0.4422, 0, 0.5], ["O", "9e", 0.5905, 0, 0.5], ["O", "9e", 0.8512, 0, 0.5], ["O", "18f", 0.0335, 0.2172, 0.1872]]}}, "values": {"formation_energy_eV_per_atom": -3.088, "energy_above_hull_meV_per_atom": 0, "band_gap_eV": 6.3, "gap_is_direct": false, "least_direct_gap_eV": 6.36, "density_g_per_cm3": 4.46, "volume_Å3_per_atom": 8.95, "magnetic_order_without_4f_moments": "none", "dimensions_of_bonding": 3, "is_polar": false, "nearest_neighbours_Å": {"B–O": 1.37, "Al–O": 1.86, "Ho–O": 2.31}, "neighbours": {"Ho": "6 O at 2.31 Å [distorted HoO₆ trigonal prism; 6 more O at 3.06 Å]", "Al": "6 O (2 at 1.86, 2 at 1.92 and 2 at 1.93 Å) [AlO₆ octahedron, angles 78 to 99°]", "B1 and B2": "3 O at 1.37 to 1.38 Å", "O1 and O2": "1 B at 1.38 Å and 2 Al at 1.92 to 1.93 Å", "O3": "1 B at 1.37 Å, 1 Al at 1.86 Å (B–O–Al 134°) and 1 Ho at 2.31 Å"}, "shortest_distances_of_other_pairs_Å": {"Al–Al": 2.99, "Ho–Al": 3.63}, "lowest_mixture_of_other_formulas": [{"formula": "Al8O5(BO4)(BO3)3", "space_group": "C2/m", "share_of_atoms": 0.562, "formation_energy_eV_per_atom": -3.087}, {"formula": "HoB3O6", "space_group": "Pnma", "share_of_atoms": 0.375, "formation_energy_eV_per_atom": -3.008, "structure_is_from": "the Materials Project"}, {"formula": "HoBO3", "space_group": "Cmcm", "share_of_atoms": 0.062, "formation_energy_eV_per_atom": -3.409, "structure_is_from": "the Materials Project"}], "energy_above_that_mixture_meV_per_atom": -11}, "measured": ["Measured at 100 K: a = 9.283 Å and c = 7.234 Å (Chong et al., Acta Crystallographica E, 2020; COD 2243278). The relaxed volume is 0.5% smaller. In the measured cell, the relaxed fractional coordinates put every atom within 0.01 Å of its measured place.", "Measured: volume 9.00 Å³/atom (100 K, diffraction)."], "notes_on_the_results": {"notes": ["The formation energy is relative to hcp Ho (with weak ferromagnetic 5d moments in r²SCAN; another order or stacking of that metal may lie slightly lower), fcc Al, α-rhombohedral B and O₂ molecules.", "Another structure of this formula, one from the Materials Project in space group C2/c, is level with the crystal, and has nearly the same volume.", "The relaxed crystal is itself among the listed phases, one from the Materials Project, and the Materials Project or the COD lists a sample in its space group.", "Formation energies here have false steps from one lanthanide to the next. In our tests against measurement, and relative to La₂O₃, the sesquioxides in plain r²SCAN are bound too weakly by 0.4 eV for each Pr, 0.25 for Nd and 0.1 for Sm, and too strongly for Tb to Tm. The steps are smaller in alloys. The energy above the hull mostly cancels these steps. These calculations overstate the lanthanides' contraction. In our r²SCAN tests against measured cells, insulators' volumes were typically 2% too large with Pr or Nd and 1 to 2% too small with Dy to Tm, against 0.5% too large with Y, La or Lu.", "No moments survive from a start with parallel spins.", "The band gap is indirect, from the zone-boundary point k = (0.5, 0.5, 0) to a point near k = (0.03, 0, 0.57). The least direct gap lies at a point near k = (0.14, 0, 0.57). Here k is in the reciprocal axes of the conventional cell."]}, "run_times": {"relaxation_and_ground_state": ["The learned potential PET-OMat, first guess at the structure, which DFT may not use (20 atoms): 15 s on 4 vCPUs (Intel Xeon).", "Our DFT code, r²SCAN single point, 2 runs (20 atoms): 13 s (4×4×4 k-mesh, spin-polarised) and 14 s (208 k-points) on 4 vCPUs.", "Our DFT code, r²SCAN relaxation (20 atoms, 4×4×4 k-mesh, 5 steps): 11 s on 4 vCPUs (AMD EPYC).", "Our DFT code, r²SCAN single point with band energies (20 atoms, 4×4×4 k-mesh, bands at 63 k-points): 13 s on 16 vCPUs (Intel Xeon).", "Our DFT code, r²SCAN single point with band energies, 2 runs (20 atoms, 4×4×4 k-mesh): 12 s (bands at 12 k-points) and 17 s (bands at 46 k-points) on 4 vCPUs.", "Together these used 8.9 vCPU-minutes."]}}